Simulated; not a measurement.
{"formula": "NbSn3", "space_group": "Imm2", "property": "orbital make-up of the electronic states", "method": {"name": "r²SCAN, with Löwdin's projections of the states", "program": "our DFT code", "known_error": "In our tests on 61 crystals, our DFT code and VASP agreed within 0.05 eV on a centre and 1 point on a share nine times in ten, but another choice of orbitals often changes a share by 10 to 60% of itself, and typically moves a centre by 0.1 eV, or by 0.3 for an early metal's d and 0.7 for a metal's p."}, "notes": ["Our DFT code projects the states on free atoms' orbitals, made orthogonal by Löwdin's method, and our own script averages over energy, so counts and shares are approximate.", "A shell's centre is the mean energy of the middle 80% of its filled states, over all its element's atoms, and its marks are the means around their 10% and 90% points. Its count includes its share of the bonds, so a formally empty shell has one too.", "Energies are from the Fermi level, and states are counted down to −17 eV. A shell may have gaps between its marks, so its centre is a mean and needn't be a level. Weight in a distant band can pull a mark far out, and the centre too.", "Densities of states are of both spins, and are converged to about 5%, except beside narrow peaks and in dips. Those at the Fermi level are averaged over about 0.1 eV, so beside a steep edge they take in its tail.", "The rest of the states lies in shells that aren't named, such as most elements' outer s, or in no orbital, as between the atoms. Most metals' empty p shells aren't projected on, so their neighbours' counts and shares take in part of that weight.", "These states are calculated without spin–orbit coupling, which would split Sn 5p.", "The remaining notes are on the crystal's structure and ground state.", "r²SCAN puts grey tin, the reference for Sn, about 0.1 eV per atom too far below white tin, the metal (against the real difference in Mehl et al., arXiv:2010.07168). So a metal's formation energy can be about 0.1 eV too high for each Sn atom, as our fit to measured intermetallics also finds, with a wide scatter. That changes its energy above the hull only where elemental Sn is a competing phase."], "values": {"filled_shells": {"Nb 4d": {"electrons_per_atom": 4.4, "centre_eV": -1.99, "lower_mark_eV": -5.5, "upper_mark_eV": -0.6}, "Sn 5s": {"electrons_per_atom": 1.4, "centre_eV": -7.24, "lower_mark_eV": -10.3, "upper_mark_eV": -2.6}, "Sn 5p": {"electrons_per_atom": 2.5, "centre_eV": -3.35, "lower_mark_eV": -8.3, "upper_mark_eV": -1.0}}, "states_at_the_fermi_level_per_eV_per_atom": 0.4, "mean_states_per_eV_per_atom_in_ranges_from_the_fermi_level": {"−1.5 to 0 eV": 0.59, "−0.3 to 0 eV": 0.38, "0 to 0.3 eV": 0.41, "0 to 1.5 eV": 0.57}, "shares_at_the_fermi_level_percent": {"Nb 4d": 49, "Sn 5p": 42, "Sn 5s": 5, "the rest": 4}, "states_at_the_fermi_level_per_eV_per_atom_of_its_element": {"Nb 4d": 0.78, "Sn 5s": 0.026, "Sn 5p": 0.22}}, "structure": {"cell": {"a": 3.177, "b": 8.684, "c": 6.791}, "sites": [["Nb", "2a", 0, 0, 0], ["Sn", "2b", 0, 0.5, 0.1521], ["Sn", "4d", 0, 0.313, 0.7854]], "relaxed_in": "r²SCAN", "starting_structure": "a calculated one from the Alexandria database"}, "ground_state": {"method": "r²SCAN", "program": "our DFT code", "energy_above_hull_meV_per_atom": 129, "magnetic_order": "none"}, "notes_on_the_results": {"notes": ["Within 1.5 eV of the Fermi level the density of states, per eV and atom and averaged over about 0.1 eV, is highest (1.06) at the lower end of that range. Within 1.5 eV of the Fermi level it is lowest (0.32) at −0.45 eV.", "The remaining notes are on the crystal's structure and ground state.", "Another structure of this formula, one from Alexandria in space group Cmcm, lies 44 meV per atom below the crystal."]}, "run_times": {"this_property": ["Our DFT code, r²SCAN single point with density of states (4 atoms, 12×12×12 k-mesh, 23×23×23 k-mesh for the density of states): 76 s on 16 vCPUs (Intel Xeon)."]}}